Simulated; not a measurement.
{"formula": "Rb2MnInI6", "space_group": "P-1", "property": "relaxed structure and formation energy", "method": {"name": "r²SCAN+U+rVV10 (U = 1.7 eV on Mn)", "program": "our DFT code", "known_error": "On oxides and halides with a U in our tests, it missed measured formation enthalpies by 0.03 eV per atom and volumes by 2% on average. Its competing phases and elements may have used any of our builds. Put on one zero, their energies agreed within 0.13 meV per atom in nine of ten, but about one magnetic run in fifty ended in another state."}, "notes": ["A learned potential took the relaxation's first steps, and DFT finished it. No distortion of lower symmetry was looked for, except any that an order of spins or orbitals brings, so the crystal may be unstable against one.", "The values with spin–orbit coupling rest on a further run, with no atom moved and the spins started along c. All the others leave it out. In our tests on six compounds, our DFT code and VASP differed by 0.01 eV per atom on average in the coupling's effect on the formation energy.", "The hull is built from a list of measured and predicted phases of these elements, in the same method. Most of those were relaxed by a learned potential and then loosely by DFT, which in a few left the potential's cell as it was.", "The energies of the metals with a U, and of O₂, F₂ and Cl₂, each have a shift that is fitted to measured formation enthalpies.", "The states at the Fermi level are averaged over about 0.1 eV.", "A label such as Rb1 counts that element's sites, in the structure's order.", "The formation energy is relative to bcc Rb, Mn's fitted energy, fcc In and solid I₂.", "Our list of phases has no other structure of this formula, so none was compared.", "r²SCAN+U+rVV10 can choose the wrong magnetic order, or give one to a crystal that really has none."], "caution": "Some of these results are doubtful; see the notes after them.", "values": {"formation_energy_eV_per_atom": -1.073, "energy_above_hull_meV_per_atom": 56, "band_gap_eV": 0.0, "states_at_fermi_level_per_eV_per_atom": 0.18, "unenhanced_sommerfeld_coefficient_mJ_per_K2_per_mol_of_atoms": 0.42, "density_g_per_cm3": 4.55, "volume_Å3_per_atom": 40.22, "magnetic_order": "antiferromagnetic", "kind_of_order_is_decided_in_this_method": true, "net_moment_μB_per_formula_unit": 0.0, "formation_energy_with_spin_orbit_eV_per_atom": -1.059, "band_gap_with_spin_orbit_eV": 0.0, "states_at_fermi_level_with_spin_orbit_per_eV_per_atom": 0.18, "dimensions_of_bonding": 3, "is_polar": false, "nearest_neighbours_Å": {"Mn–I": 2.81, "In–I": 3.0, "Rb–I": 3.7}, "neighbours": {"Rb1": "8 I at 3.70 to 4.17 Å [3 more I at 4.55 to 4.66 Å]", "Rb2": "8 I at 3.75 to 4.15 Å [3 more I at 4.64 to 4.72 Å]", "Mn": "6 I at 2.81 to 3.04 Å [MnI₆ octahedron]", "In1": "6 I (4 at 3.11 and 2 at 3.14 Å) [InI₆ octahedron]", "In2": "6 I (2 at 3.00, 2 at 3.01 and 2 at 3.03 Å) [InI₆ octahedron]", "I1 and I6": "1 Mn at 2.87 to 3.04 Å, 1 In at 3.03 to 3.14 Å (Mn–I–In 178°) and 4 Rb at 3.98 to 4.17 Å", "I2, I3, I4 and I5": "1 Mn at 2.81 to 2.94 Å, 1 In at 3.00 to 3.11 Å (Mn–I–In 151 to 155°) and 2 Rb at 3.70 to 3.79 Å"}, "lowest_mixture_of_other_formulas": [{"formula": "RbInI3", "space_group": "P-1", "share_of_atoms": 0.5, "formation_energy_eV_per_atom": -1.061, "structure_is_by_analogy": true}, {"formula": "Rb2MnI4", "space_group": "P2_1", "share_of_atoms": 0.35, "formation_energy_eV_per_atom": -1.347, "structure_is_by_analogy": true}, {"formula": "MnI2", "space_group": "P-3m1", "share_of_atoms": 0.15, "formation_energy_eV_per_atom": -0.848, "structure_is_from": "the Materials Project"}], "energy_above_that_mixture_meV_per_atom": 56}, "structure": {"cell": {"a": 8.152, "b": 8.343, "c": 14.262, "alpha": 75.48, "beta": 73.42, "gamma": 60.82}, "sites": [["Rb", "2i", 0.1159, 0.1252, 0.6282], ["Rb", "2i", 0.3672, 0.3744, 0.8784], ["Mn", "2i", 0.2536, 0.2544, 0.2492], ["In", "1a", 0, 0, 0], ["In", "1h", 0.5, 0.5, 0.5], ["I", "2i", 0.1266, 0.6131, 0.1328], ["I", "2i", 0.1463, 0.6549, 0.6545], ["I", "2i", 0.2169, 0.0978, 0.1063], ["I", "2i", 0.2829, 0.3962, 0.4068], ["I", "2i", 0.36, 0.8397, 0.8365], ["I", "2i", 0.3687, 0.8784, 0.3765]], "relaxed_in": "r²SCAN+U+rVV10 (U = 1.7 eV on Mn)", "before_relaxation": {"source": "a calculated one from the Alexandria database", "space_group": "R-3", "cell": {"a": 8.47, "c": 20.342}, "sites": [["Rb", "6c", 0, 0, 0.2478], ["Mn", "3a", 0, 0, 0], ["In", "3b", 0, 0, 0.5], ["I", "18f", 0.0169, 0.4518, 0.747]]}}, "notes_on_the_results": {"notes": ["The crystal's relaxation began in space group R-3 with 10 atoms in the primitive cell, and didn't keep that symmetry.", "Through its 6 I, Mn shares corners with 6 In. Through its 6 I, each In shares corners with 6 Mn. That count leaves out Rb.", "Occupations of the d shells' natural orbitals, out of 1 for each spin, with U = 1.7 eV on Mn: Mn, majority 1.00 × 3, 0.99, 0.98 and minority 0.13, 0.11, 0.03, 0.02 × 2.", "The electrons with a U may settle in several states, and this is the lowest that a search found in this cell.", "Its Fermi level lies about 0.8 eV above a gap of about 0.6 eV, with 4 electrons between them for every 40 atoms, and about 0.6 eV below a gap of about 1.3 eV, with 4 holes between them for every 40 atoms.", "The crystal comes out as a metal with its U, which suits insulators: a U favours moments, and an order of charges or orbitals that would open a gap can be missed."]}, "run_times": {"relaxation_and_ground_state": ["The learned potential PET-OMat, first guess at the structure, which DFT may not use (10 atoms): 6 s on 4 vCPUs (AMD EPYC).", "Our DFT code, r²SCAN+U+rVV10 single point, 2 runs (10 atoms, 3×3×3 k-mesh, spin-polarised): 15 to 21 s each on 4 vCPUs (Intel Xeon).", "Our DFT code, r²SCAN+U+rVV10 single point, 22 runs (spin-polarised): from 7 s (10 atoms, 4×4×4 k-mesh, light settings) to 2.0 min (40 atoms, 16 k-points, light settings) on 16 vCPUs (Intel Xeon), summing to 13 min.", "Our DFT code, r²SCAN+U+rVV10 search for the lowest filling of the orbitals, 2 runs (10 atoms, spin-polarised, light settings): 32 s (9 k-points) and 36 s (8 k-points) on 4 vCPUs (Intel Xeon).", "Our DFT code, r²SCAN+U+rVV10 search for the lowest filling of the orbitals (40 atoms, 4 k-points, spin-polarised, light settings): 1.7 min on 16 vCPUs (Intel Xeon).", "Our DFT code, r²SCAN+U+rVV10 relaxation, 21 runs (spin-polarised): from 21 s (10 atoms, 6×6×6 k-mesh, 2 steps) to 16 min (40 atoms, 30 k-points, 14 steps) on 16 vCPUs (Intel Xeon), summing to 80 min.", "Our DFT code, r²SCAN+U+rVV10 single point with band energies (40 atoms, 128 k-points, bands at 102 k-points, spin-polarised): 16 min on 16 vCPUs (Intel Xeon).", "Our DFT code, r²SCAN+U+rVV10 single point with density of states (40 atoms, 16 k-points, 128-point k-mesh for the density of states, spin-polarised): 5.3 min on 16 vCPUs (Intel Xeon).", "Our DFT code, r²SCAN+U+rVV10+SOC single point with density of states (40 atoms, 16 k-points, 128-point k-mesh for the density of states): 24 min on 16 vCPUs (Intel Xeon).", "Together these used 38 vCPU-hours."]}}